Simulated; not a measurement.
{"formula": "Y6MgZn", "space_group": "I4/mmm", "property": "Bader charges", "method": {"name": "r²SCAN, with Bader's analysis of the density", "program": "our DFT code", "known_error": "In our tests on over 100 crystals, our DFT code's and VASP's mean charges of an element differed by 0.01 e in the median, and by about 0.3 e at most, in perchlorates, where our DFT code's match a calculation with all the electrons."}, "notes": ["A Bader charge is not an oxidation state: in a salt it's usually smaller, and in an alloy it also counts how the atoms share the space.", "Our own script averages the atoms' charges, and gives any maximum of the density on a bond between two like atoms of a non-metal or metalloid to those atoms.", "Electrons between the atoms, as in an electride, count as an atom's unless the density has a maximum there.", "The remaining notes are on the crystal's structure and ground state.", "r²SCAN can give a metal moments that are too large, or that the real one lacks, and can choose the wrong order."], "caution": "Some of these results are doubtful; see the notes after them.", "structure": {"cell": {"a": 5.216, "c": 17.226}, "sites": [["Y", "4e", 0, 0, 0.2489], ["Y", "8g", 0, 0.5, 0.1084], ["Mg", "2a", 0, 0, 0], ["Zn", "2b", 0, 0, 0.5]], "relaxed_in": "r²SCAN", "starting_structure": "a calculated one from the Alexandria database"}, "values": {"mean_charges_e": {"Y": null, "Mg": -0.79, "Zn": -1.82}, "mean_basin_volumes_Å3": {"Y": 27.5, "Mg": 28.0, "Zn": 34.5}, "electrons_outside_the_atoms_per_formula_unit": null}, "ground_state": {"method": "r²SCAN", "program": "our DFT code", "energy_above_hull_meV_per_atom": 55, "magnetic_order": "antiferromagnetic"}, "notes_on_the_results": {"notes": ["The density has maxima away from the nuclei, whose 0.66 electrons per formula unit belong to no atom.", "Some are so faint that a small change of the density could remove them. Y has +0.55 e with them and about +0.44 without, so its charge is not settled.", "The basins leave out 3% of the cell, where the density is under 0.001 electrons per bohr³ or belongs to no atom."]}, "run_times": {"this_property": ["Our DFT code, r²SCAN single point with Bader charges, 2 runs (8 atoms, 392 k-points, spin-polarised): 1.8 to 2.8 min each on 4 vCPUs (AMD EPYC)."]}}